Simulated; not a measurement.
{"formula": "Mn5Sb4", "space_group": "P-6m2", "property": "orbital make-up of the electronic states", "method": {"name": "r²SCAN, with Löwdin's projections of the states", "program": "our DFT code", "known_error": "In our tests on 61 crystals, our DFT code and VASP agreed within 0.05 eV on a centre and 1 point on a share nine times in ten, but another choice of orbitals often changes a share by 10 to 60% of itself, and typically moves a centre by 0.1 eV, or by 0.3 for an early metal's d and 0.7 for a metal's p."}, "notes": ["Our DFT code projects the states on free atoms' orbitals, made orthogonal by Löwdin's method, and our own script averages over energy, so counts and shares are approximate.", "A shell's centre is the mean energy of the middle 80% of its filled states, over all its element's atoms, and its marks are the means around their 10% and 90% points. Its count includes its share of the bonds, so a formally empty shell has one too.", "Energies are from the Fermi level, and states are counted down to −12 eV, or −17 for Sb 5s and Sb 5p. A shell may have gaps between its marks, so its centre is a mean and needn't be a level. Weight in a distant band can pull a mark far out, and the centre too.", "Densities of states are of both spins, and are converged to about 5%, except beside narrow peaks and in dips. Those at the Fermi level are averaged over about 0.1 eV, so beside a steep edge they take in its tail.", "The rest of the states lies in shells that aren't named, such as most elements' outer s, or in no orbital, as between the atoms. Most metals' empty p shells aren't projected on, so their neighbours' counts and shares take in part of that weight.", "These states are calculated without spin–orbit coupling, which would split Sb 5p.", "The remaining notes are on the crystal's structure and ground state.", "r²SCAN can give a metal moments that are too large, or that the real one lacks, and can choose the wrong order.", "r²SCAN's large moments on Mn made several metals' volumes over 5% too large in our tests."], "caution": "The crystal's structure or ground state is in some doubt; see the notes after the results.", "values": {"filled_shells": {"Mn 3d": {"electrons_per_atom": 5.7, "centre_eV": -3.09, "lower_mark_eV": -4.6, "upper_mark_eV": -1.1}, "Sb 5s": {"electrons_per_atom": 1.8, "centre_eV": -9.82, "lower_mark_eV": -11.3, "upper_mark_eV": -5.2}, "Sb 5p": {"electrons_per_atom": 3.8, "centre_eV": -3.42, "lower_mark_eV": -5.8, "upper_mark_eV": -1.1}}, "states_at_the_fermi_level_per_eV_per_atom": 0.59, "mean_states_per_eV_per_atom_in_ranges_from_the_fermi_level": {"−1.5 to 0 eV": 0.54, "−0.3 to 0 eV": 0.4, "0 to 0.3 eV": 0.57, "0 to 1.5 eV": 0.75}, "shares_at_the_fermi_level_percent": {"Mn 3d": 62, "Sb 5p": 23, "Sb 5s": 2, "the rest": 12}, "states_at_the_fermi_level_per_eV_per_atom_of_its_element": {"Mn 3d": 0.66, "Sb 5s": 0.03, "Sb 5p": 0.31}}, "structure": {"cell": {"a": 4.369, "c": 11.258}, "sites": [["Mn", "1a", 0, 0, 0], ["Mn", "2h", "1/3", "2/3", 0.1193], ["Mn", "2h", "1/3", "2/3", 0.3734], ["Sb", "1e", "2/3", "1/3", 0], ["Sb", "1f", "2/3", "1/3", 0.5], ["Sb", "2g", 0, 0, 0.2483]], "relaxed_in": "r²SCAN", "starting_structure": "a calculated one from the Alexandria database"}, "ground_state": {"method": "r²SCAN", "program": "our DFT code", "energy_above_hull_meV_per_atom": 102, "magnetic_order": "ferromagnetic", "kind_of_order_is_decided_in_this_method": false}, "notes_on_the_results": {"notes": ["Within 1.5 eV of the Fermi level the density of states, per eV and atom and averaged over about 0.1 eV, is highest (1.26) at +1.45 eV. Within 1.5 eV of the Fermi level it is lowest (0.36) at −0.20 eV.", "The remaining notes are on the crystal's structure and ground state.", "Another structure of this formula, one built by analogy with a form of V₅Sb₄, in space group I4/m, lies 30 meV per atom below the crystal.", "The magnetic order is undecided, since the lowest states are too close to rank with confidence."]}, "run_times": {"this_property": ["Our DFT code, r²SCAN single point with density of states (9 atoms, 324 k-points, 1,734-point k-mesh for the density of states, spin-polarised): 52 s on 16 vCPUs (AMD EPYC)."]}}